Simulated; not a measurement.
{"material": "amorphous Al₀.₈Lu₀.₂O₁.₅ on Si", "family": "amorphous insulators on silicon, germanium and other cubic channels", "design": {"channel": "Si", "host": "Al", "guest": "Lu", "share": 0.2, "nitrogen": 0}, "what": "one cell of amorphous Al₀.₈Lu₀.₂O₁.₅", "formula": "Al37Lu9O69", "method": "Quenched from the melt with the learned potential PET-MAD, which also gave the vibrations, and relaxed with its cell in r²SCAN (our DFT code). The gap with vibrations is from one snapshot, so its difference from the gap at rest is noisy. A gap is at Γ. It passes over one filled level for every 20 anions, and up to as many empty ones that are spread over fewer than ten atoms. Our DFT code is version 0.2.0, and VASP is version 6.6.1, in our patched build r10. PET-MAD gives forces in two ways, as the gradient of its energy and by a quicker direct prediction, which needn't agree with it. This cell was quenched with the gradient, and the glasses in the method's own check against measurements with the direct forces. The optical permittivity is from r²SCAN in VASP.", "check_against_measurements": {"summary": "This method failed its check, against internal photoemission from one group on 12 channels and photoemission from seven groups on silicon. Between channels, a change in the insulator's conduction edge over the channel's valence edge was 0.68 eV off (root mean square), where 0.5 was allowed and predicting no change gives 0.70. A change of insulator was 0.69 eV off for electrons, against 0.64, and 0.87 for holes, against 0.92. Without silica, both were about twice as far off as predicting no change. Against internal photoemission, the conduction edges of insulators other than silica lay 0.5 eV too low on silicon, on average, and 0.5 eV too high on germanium. Barriers for holes were 0.7 eV too high on average, and Al₂O₃'s and HfO₂'s on silicon 0.9 to 2.3 eV too high. Nine of the alloy channels weren't compared, SiGe among them. The channel's gap, which the barrier for electrons subtracts, is unchecked, as are the density, the permittivity and the bonds.", "properties": {}}, "caveats": ["By our own rule, a cell is partly crystallised if its cations' strongest Bragg peak is over half a perfect crystal's. Glassy ones have 0.15 to 0.4 of it, and some lie between.", "The hybrid's gaps of these glasses can miss those of real films by about 2 eV either way. Silica's is 9.9 eV against a measured 8.9 (Afanas'ev and Stesmans, 2000)."], "quench_ps": 13.8, "partly_crystallised": false, "density_g_cm3": 4.362, "optical_permittivity_zz": 2.87, "gap_ev": {"r2scan": 4.334, "hse06": 5.438, "dielectric_dependent_pbe0": 7.161, "dielectric_dependent_pbe0_with_vibrations": 6.652}, "cations": {"Al": {"anions_around": 4.297, "median_bond_angstrom": 1.783}, "Lu": {"anions_around": 6.222, "median_bond_angstrom": 2.254}}, "largest_force_left_ev_angstrom": 0.059, "structure_from_learned_potential": {"lattice_angstrom": [[11.143, 0.0, 0.0], [0.0, 11.143, 0.0], [0.0, 0.0, 11.143]], "sites_fractional": [["Al", 0.0756, 0.9374, 0.7484], ["O", 0.5823, 0.9879, 0.2084], ["O", 0.7773, 0.9238, 0.6493], ["O", 0.3221, 0.3413, 0.0571], ["O", 0.3818, 0.7091, 0.5289], ["O", 0.1769, 0.3555, 0.8302], ["Al", 0.8349, 0.0929, 0.06], ["Al", 0.3308, 0.0749, 0.9655], ["O", 0.1152, 0.298, 0.5654], ["Al", 0.9067, 0.7221, 0.826], ["O", 0.0346, 0.9167, 0.5938], ["O", 0.7608, 0.5411, 0.6566], ["Al", 0.0276, 0.3431, 0.2073], ["Lu", 0.0592, 0.2035, 0.8976], ["Lu", 0.7699, 0.9521, 0.8441], ["O", 0.5227, 0.7856, 0.7722], ["O", 0.6595, 0.0889, 0.7589], ["Lu", 0.2837, 0.3488, 0.4398], ["O", 0.1956, 0.8439, 0.7866], ["O", 0.39, 0.4111, 0.2708], ["Al", 0.6117, 0.0566, 0.3549], ["Al", 0.0352, 0.4829, 0.8817], ["O", 0.6654, 0.4161, 0.2644], ["O", 0.8925, 0.41, 0.2445], ["Al", 0.3844, 0.2595, 0.1924], ["Al", 0.2594, 0.7836, 0.1093], ["O", 0.2797, 0.205, 0.3139], ["O", 0.932, 0.3489, 0.8663], ["O", 0.9415, 0.9853, 0.1188], ["O", 0.0775, 0.1001, 0.7346], ["O", 0.3657, 0.2025, 0.5565], ["O", 0.7508, 0.6195, 0.3431], ["O", 0.3539, 0.8686, 0.202], ["O", 0.0761, 0.0936, 0.4557], ["Al", 0.4273, 0.0062, 0.2163], ["Al", 0.5896, 0.4345, 0.8392], ["O", 0.4272, 0.4273, 0.8295], ["O", 0.2429, 0.6601, 0.2034], ["O", 0.3651, 0.1889, 0.858], ["Al", 0.8068, 0.4724, 0.3612], ["Al", 0.3221, 0.3335, 0.9011], ["O", 0.0461, 0.4018, 0.0571], ["Al", 0.7065, 0.6783, 0.966], ["O", 0.64, 0.7189, 0.5421], ["O", 0.8731, 0.8004, 0.4435], ["O", 0.6603, 0.9336, 0.445], ["Al", 0.6387, 0.6742, 0.7196], ["Al", 0.8959, 0.8423, 0.5914], ["O", 0.8751, 0.1916, 0.6001], ["O", 0.2891, 0.4505, 0.6127], ["Al", 0.7635, 0.2169, 0.4883], ["Al", 0.5143, 0.6309, 0.4954], ["Al", 0.3856, 0.528, 0.7076], ["Al", 0.0327, 0.1653, 0.5903], ["O", 0.1174, 0.7738, 0.4074], ["Al", 0.6626, 0.8883, 0.1202], ["O", 0.7184, 0.9976, 0.023], ["O", 0.1453, 0.4074, 0.2897], ["Al", 0.9603, 0.8222, 0.1089], ["Al", 0.9807, 0.6965, 0.3818], ["Al", 0.1203, 0.9311, 0.4512], ["O", 0.6853, 0.3469, 0.9243], ["Al", 0.1525, 0.4016, 0.674], ["O", 0.7615, 0.376, 0.4848], ["O", 0.3354, 0.7424, 0.9774], ["O", 0.4863, 0.6383, 0.3337], ["O", 0.4496, 0.0391, 0.37], ["O", 0.0332, 0.4969, 0.7078], ["O", 0.9487, 0.7077, 0.2235], ["O", 0.2707, 0.9381, 0.5073], ["O", 0.1484, 0.9835, 0.2774], ["O", 0.7904, 0.2333, 0.1131], ["O", 0.4125, 0.9574, 0.9115], ["O", 0.6293, 0.1452, 0.5328], ["O", 0.7499, 0.7524, 0.8208], ["O", 0.6179, 0.3415, 0.7019], ["Al", 0.2265, 0.7038, 0.8665], ["O", 0.5337, 0.2193, 0.2279], ["Lu", 0.2198, 0.489, 0.1344], ["Al", 0.6445, 0.9959, 0.5967], ["Lu", 0.3621, 0.8316, 0.669], ["O", 0.9143, 0.5876, 0.9064], ["O", 0.9574, 0.8751, 0.836], ["Lu", 0.3146, 0.7508, 0.3564], ["Lu", 0.8289, 0.4174, 0.0378], ["O", 0.1531, 0.5834, 0.9351], ["O", 0.5917, 0.7864, 0.0181], ["O", 0.7345, 0.5769, 0.0875], ["O", 0.6225, 0.5833, 0.8664], ["O", 0.3661, 0.1095, 0.1156], ["O", 0.7184, 0.8087, 0.2437], ["O", 0.5312, 0.5614, 0.6578], ["O", 0.1163, 0.8474, 0.079], ["Al", 0.9152, 0.5596, 0.6161], ["Al", 0.7898, 0.6752, 0.1976], ["O", 0.882, 0.1173, 0.9067], ["O", 0.3139, 0.654, 0.7515], ["Lu", 0.4928, 0.1807, 0.7024], ["O", 0.9425, 0.5571, 0.4577], ["Al", 0.1, 0.0113, 0.1254], ["O", 0.5392, 0.4671, 0.4691], ["Al", 0.141, 0.1355, 0.3174], ["Al", 0.6817, 0.2627, 0.2264], ["Al", 0.7144, 0.7823, 0.4076], ["Al", 0.6507, 0.4477, 0.5844], ["O", 0.7399, 0.1624, 0.3393], ["O", 0.0542, 0.1859, 0.1961], ["O", 0.4773, 0.9935, 0.6209], ["O", 0.8268, 0.7777, 0.0385], ["Al", 0.5269, 0.4829, 0.3099], ["Lu", 0.7826, 0.2461, 0.7868], ["O", 0.1685, 0.0737, 0.9928], ["Al", 0.3785, 0.055, 0.505], ["Al", 0.4703, 0.8149, 0.921], ["O", 0.9338, 0.7085, 0.6692]]}, "structure_after_r2scan": {"lattice_angstrom": [[11.201, 0.087, -0.087], [0.087, 11.469, 0.282], [-0.087, 0.282, 10.905]], "sites_fractional": [["Al", 0.0797, 0.9376, 0.7424], ["O", 0.5643, 0.9818, 0.2122], ["O", 0.7727, 0.9277, 0.6486], ["O", 0.3311, 0.3407, 0.062], ["O", 0.3961, 0.7128, 0.5257], ["O", 0.1878, 0.344, 0.834], ["Al", 0.8383, 0.091, 0.0661], ["Al", 0.3363, 0.0776, 0.9731], ["O", 0.1099, 0.3002, 0.5746], ["Al", 0.9, 0.7257, 0.8443], ["O", 0.0314, 0.9182, 0.588], ["O", 0.7906, 0.5068, 0.6484], ["Al", 0.0225, 0.3475, 0.197], ["Lu", 0.0611, 0.1975, 0.8925], ["Lu", 0.7777, 0.9549, 0.8493], ["O", 0.5092, 0.7915, 0.7777], ["O", 0.6622, 0.0923, 0.7599], ["Lu", 0.2646, 0.3449, 0.4395], ["O", 0.1985, 0.8422, 0.7862], ["O", 0.389, 0.3999, 0.2838], ["Al", 0.593, 0.072, 0.3496], ["Al", 0.0364, 0.4833, 0.8886], ["O", 0.6472, 0.4059, 0.2438], ["O", 0.8811, 0.4001, 0.2238], ["Al", 0.3824, 0.2523, 0.2031], ["Al", 0.259, 0.7734, 0.1055], ["O", 0.2701, 0.207, 0.3152], ["O", 0.9359, 0.3435, 0.8677], ["O", 0.9499, 0.9808, 0.1209], ["O", 0.0819, 0.0953, 0.7317], ["O", 0.3619, 0.2057, 0.5574], ["O", 0.7656, 0.5898, 0.3555], ["O", 0.3433, 0.8576, 0.2058], ["O", 0.0716, 0.103, 0.4492], ["Al", 0.4097, 0.993, 0.2245], ["Al", 0.5909, 0.4517, 0.814], ["O", 0.4295, 0.428, 0.8236], ["O", 0.2409, 0.6486, 0.2003], ["O", 0.3805, 0.1893, 0.8657], ["Al", 0.7802, 0.4456, 0.3288], ["Al", 0.3344, 0.3297, 0.9028], ["O", 0.0483, 0.416, 0.0506], ["Al", 0.7044, 0.6858, 0.9684], ["O", 0.6429, 0.7229, 0.5453], ["O", 0.8693, 0.8046, 0.4523], ["O", 0.6496, 0.9479, 0.4459], ["Al", 0.6217, 0.6911, 0.7268], ["Al", 0.8958, 0.8438, 0.6057], ["O", 0.874, 0.1847, 0.6008], ["O", 0.2877, 0.4524, 0.6056], ["Al", 0.7659, 0.2017, 0.4803], ["Al", 0.5269, 0.6293, 0.4928], ["Al", 0.3818, 0.5313, 0.6989], ["Al", 0.0314, 0.1678, 0.5876], ["O", 0.1218, 0.7933, 0.4021], ["Al", 0.6494, 0.8903, 0.1313], ["O", 0.7283, 0.9884, 0.039], ["O", 0.1373, 0.404, 0.2847], ["Al", 0.9606, 0.8229, 0.1064], ["Al", 0.9877, 0.7126, 0.3928], ["Al", 0.1207, 0.9427, 0.4492], ["O", 0.6848, 0.3626, 0.9098], ["Al", 0.1562, 0.4009, 0.6785], ["O", 0.768, 0.3546, 0.4621], ["O", 0.3374, 0.7357, 0.9753], ["O", 0.4787, 0.6275, 0.3297], ["O", 0.4344, 0.0356, 0.3746], ["O", 0.0486, 0.5005, 0.7205], ["O", 0.9421, 0.7203, 0.2317], ["O", 0.2617, 0.9536, 0.5256], ["O", 0.1544, 0.9951, 0.2747], ["O", 0.7776, 0.2284, 0.0966], ["O", 0.4138, 0.9557, 0.942], ["O", 0.624, 0.1491, 0.5248], ["O", 0.7406, 0.7583, 0.8167], ["O", 0.6202, 0.3422, 0.6891], ["Al", 0.2281, 0.6991, 0.861], ["O", 0.5335, 0.2065, 0.246], ["Lu", 0.2197, 0.4856, 0.1262], ["Al", 0.6398, 0.0047, 0.6011], ["Lu", 0.3561, 0.8319, 0.6604], ["O", 0.9085, 0.5779, 0.9056], ["O", 0.9566, 0.8775, 0.8198], ["Lu", 0.3058, 0.7325, 0.356], ["Lu", 0.8217, 0.4313, 0.0216], ["O", 0.1552, 0.5845, 0.9377], ["O", 0.595, 0.7894, 0.024], ["O", 0.7437, 0.5921, 0.0962], ["O", 0.6247, 0.5897, 0.871], ["O", 0.3622, 0.1105, 0.1264], ["O", 0.7115, 0.7996, 0.2541], ["O", 0.5333, 0.5668, 0.6674], ["O", 0.1176, 0.8416, 0.0787], ["Al", 0.933, 0.5665, 0.623], ["Al", 0.7903, 0.6693, 0.2216], ["O", 0.8843, 0.1136, 0.9082], ["O", 0.3074, 0.6522, 0.7411], ["Lu", 0.498, 0.1883, 0.7005], ["O", 0.9941, 0.5834, 0.4783], ["Al", 0.1084, 0.9947, 0.1195], ["O", 0.565, 0.4757, 0.4697], ["Al", 0.1325, 0.1424, 0.3044], ["Al", 0.6772, 0.2538, 0.2138], ["Al", 0.7126, 0.8107, 0.4224], ["Al", 0.6836, 0.4329, 0.57], ["O", 0.7413, 0.1527, 0.3299], ["O", 0.042, 0.1967, 0.1826], ["O", 0.4756, 0.0003, 0.6291], ["O", 0.8523, 0.7781, 0.0036], ["Al", 0.5195, 0.4776, 0.3121], ["Lu", 0.7836, 0.2513, 0.7905], ["O", 0.1746, 0.0689, 0.9919], ["Al", 0.3711, 0.062, 0.5123], ["Al", 0.4667, 0.8179, 0.9291], ["O", 0.9269, 0.7076, 0.6839]]}, "run_times": ["r²SCAN and HSE06 on the channel's crystal in our DFT code (8 atoms): 26 s on 16 vCPUs (Intel Xeon).", "melt and quench of the insulator on the channel with PET-MAD, 10 runs (229 atoms): 524 to 1,152 s each on 16 vCPUs (AMD EPYC, Intel Xeon).", "r²SCAN relaxation of the stack in our DFT code, 10 runs (229 atoms): 95 to 261 s each on 16 vCPUs (AMD EPYC, Intel Xeon).", "melt, quench and vibrations of the glass with PET-MAD, on its energy's gradient, 6 runs (115 atoms): 3,887 to 4,027 s each on 4 vCPUs (AMD EPYC).", "r²SCAN relaxation of the glass in our DFT code, 6 runs (115 atoms): 118 to 233 s each on 16 vCPUs (AMD EPYC, Intel Xeon).", "levels of the glass in our DFT code, once with HSE06 and twice with dielectric-dependent PBE0, 6 runs (115 atoms): 235 to 729 s each on 16 vCPUs (AMD EPYC, Intel Xeon)."]}